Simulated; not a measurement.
{"formula": "Sr3Mg7Zn4", "space_group": "C2/m", "property": "plasma frequency and Fermi velocity", "method": {"name": "r²SCAN", "program": "The DFT code and BoltzTraP2 26.3.1", "known_error": "In our tests on 28 metals, its plasma frequencies missed the measured ones by 13% in the median and were mostly too high, most of all in the magnets Fe and FeSn, at 1.7 and 2.6 times the measured."}, "notes": ["BoltzTraP2 interpolated the bands from 3554 irreducible k-points. The sums over the Fermi surface are at 300 K, without spin–orbit coupling. The plasma frequency is Drude's, unscreened. All electrons are taken to have one mean free path λ, which isn't calculated. Correlations that make electrons heavier are left out."], "structure": {"cell": {"a": 17.381, "b": 4.734, "c": 10.286, "beta": 123.69}, "sites": [["Sr", "2a", 0, 0, 0], ["Sr", "4i", 0.3038, 0, 0.2988], ["Mg", "2c", 0, 0, 0.5], ["Mg", "4i", 0.1564, 0, 0.4224], ["Mg", "4i", 0.321, 0, 0.9816], ["Mg", "4i", 0.4953, 0, 0.7035], ["Zn", "4i", 0.1191, 0, 0.8308], ["Zn", "4i", 0.3378, 0, 0.7171]], "relaxed_in": "r²SCAN", "starting_structure": "a calculated one from the Alexandria database"}, "values": {"plasma_frequency_eV": 3.73, "rms_fermi_velocity_1e5_m_per_s": 4.83, "resistivity_times_mean_free_path_1e-16_ohm_m2": 18.5, "lowest_plasma_frequency_eV": 3.11, "highest_plasma_frequency_eV": 4.53, "resistivity_times_mean_free_path_along_best_axis_1e-16_ohm_m2": 13.3, "resistivity_times_mean_free_path_along_worst_axis_1e-16_ohm_m2": 24.6}, "ground_state": {"method": "r²SCAN", "program": "dft", "energy_above_hull_meV_per_atom": 24, "magnetic_order": "none"}, "notes_on_the_results": {"notes": ["The plasma frequency is 4.53 eV along b, 3.38 at 8° from the normal to the bc plane and 3.11 at 8° from c, with a root mean square of 3.73. On their own k-mesh, these sums have 0.57 states per eV and atom at the Fermi level.", "The resistivity times λ is 13.3 × 10⁻¹⁶ Ω m² along b, 21.4 at 5° from the normal to the bc plane and 24.6 at 5° from c, with a harmonic mean of 18.5."]}, "run_times": {"this_property": ["r²SCAN single point with band energies, 10 runs (14 atoms, 135 k-points): from 10 s (bands at 69 k-points) to 88 s (bands at 1,777 k-points) on 16 vCPUs (AMD EPYC), summing to 7.4 min.", "BoltzTraP2, band interpolation and Boltzmann transport, 4 runs (14 atoms): from 2 s (9 bands, 69 irreducible k-points) to 7 s (10 bands, 1,256 irreducible k-points) on 4 vCPUs (AMD EPYC), summing to 16 s.", "BoltzTraP2, band interpolation and Boltzmann transport (14 atoms, 10 bands, 3,554 irreducible k-points): 33 s on 32 vCPUs (AMD EPYC).", "Together these used 2.3 vCPU-hours."]}}